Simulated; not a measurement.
{"formula": "Ag2BiSbSe4", "space_group": "Imma", "property": "point defect", "of": {"defect": "Sb on Bi's site"}, "method": {"name": "HSE06 supercell at one k-point, with the atoms held where r²SCAN left them after a search in PBEsol, and corrected for its size", "program": "VASP 6.6.1, with our DFT code for the band gap and the permittivities, and pydefect 0.10.1 for the correction"}, "notes": ["Charges from +2 to −2 were calculated, in a supercell of 64 atoms whose images lie 11.6 Å apart. There, at one mean-value k-point, away from Γ, VASP relaxed 15 defect structures with PBEsol, and then, with r²SCAN, the best at each charge that the defect held. A relaxation stops, often at its first step in the second functional, once it is predicted to gain under 4 meV more in the first or 8 meV in the second, and that gain is counted. One that runs out of steps may have up to 50 meV left. The size correction (after Kumagai and Oba) uses a static permittivity of 80 to over 200 by axis.", "An electron that might trap itself beside it wasn't sought. Only the nearest neighbours are listed, so longer bonds may be left out.", "The remaining notes are on the crystal's structure and ground state.", "r²SCAN puts Cu's and Ag's filled d levels too high, so such a compound's gap is typically 0.6 to 1.1 eV too narrow, and can close."], "values": {"host_band_gap_eV": 0.66, "stable_charges": [0], "transition_levels": []}, "structure": {"cell": {"a": 8.181, "b": 8.224, "c": 11.604}, "sites": [["Ag", "4a", 0, 0, 0], ["Ag", "4c", 0.25, 0.25, 0.25], ["Bi", "4b", 0, 0, 0.5], ["Sb", "4d", 0.25, 0.25, 0.75], ["Se", "8h", 0, 0.0015, 0.246], ["Se", "8i", 0.2419, 0.25, 0.0007]], "relaxed_in": "r²SCAN", "starting_structure": "a calculated one from the Alexandria database"}, "ground_state": {"method": "r²SCAN", "program": "our DFT code", "energy_above_hull_meV_per_atom": 18, "magnetic_order": "none"}, "notes_on_the_results": {"notes": ["VASP then ran HSE06 on three of the defect's structures and on the perfect cell, with the atoms held. Those are the states that were stable in r²SCAN or might become so, and the hybrid hasn't tested any other charge. The valence-band top is the perfect cell's highest level, moved by r²SCAN's step from its k-point to the true top, and the gap of 0.7 eV is HSE06's by our DFT code. These values leave out spin–orbit coupling, which narrows the ground state's gap by 0.08 eV.", "The defect is neutral at every Fermi level, with no level found in the gap. No positive state was found to be stable in the gap (though the crossing (+1/0) lies only 0.12 eV inside the valence band). No negative state was found to be stable in the gap.", "Counting from the valence-band top, the study from r²SCAN's energies, in the same gap, has no level in the gap.", "At a charge of 0, it has 6 Se at 2.87 Å, where Bi had 6 Se at 2.95 Å."], "on_the_method": {"known_error": "This sort of defect wasn't checked systematically, but donors' levels deeper than 0.1 eV were 0.3 eV from measured ones on average, and anion vacancies' 0.5 eV."}}, "run_times": {"this_property": ["Our DFT code, HSE06 single point with band energies (16 atoms, 48 k-points, bands at 9 k-points): 6.2 min on 16 vCPUs (Intel Xeon).", "Our DFT code, HSE06 single point (16 atoms, 48 k-points): 3.6 min on 16 vCPUs (Intel Xeon).", "Our DFT code, r²SCAN single point with band energies (16 atoms, 48 k-points, bands at 4 k-points): 32 s on 4 vCPUs (Intel Xeon).", "Our DFT code, r²SCAN DFPT Γ-point phonons, permittivity and Born charges with their ground state (16 atoms, 72 k-points, 7×7×7 k-mesh for the density and further k-points of its own for the field's response): 9.0 min on 16 vCPUs (Intel Xeon).", "Our DFT code, r²SCAN DFPT Γ-point phonons with their ground state (16 atoms, 6×6×6 k-mesh): 6.0 min on 16 vCPUs (Intel Xeon).", "pydefect, finite-size charge corrections, 16 runs: 2 to 4 s each on 4 vCPUs (AMD EPYC), summing to 41 s.", "Its runs, timed or not, include those on the perfect crystal, and the semilocal search for the defect's structures."]}}